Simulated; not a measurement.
{"formula": "PbMn3Br8", "space_group": "R-3m", "property": "Bader charges", "method": {"name": "r²SCAN+U+rVV10 (U = 1.7 eV on Mn), with Bader's analysis of the density", "program": "our DFT code", "known_error": "In our tests on over 100 crystals, our DFT code's and VASP's mean charges of an element differed by 0.01 e in the median, and by about 0.3 e at most, in perchlorates, where our DFT code's match a calculation with all the electrons."}, "notes": ["A Bader charge is not an oxidation state: in a salt it's usually smaller, and in an alloy it also counts how the atoms share the space.", "Our own script averages the atoms' charges, and gives any maximum of the density on a bond between two like atoms of a non-metal or metalloid to those atoms.", "The values leave out spin–orbit coupling.", "The remaining notes are on the crystal's structure and ground state.", "In our tests on five chlorides and bromides, the gap in r²SCAN with a U was up to 1.5 eV too narrow.", "With spin–orbit coupling a gap in r²SCAN+U+rVV10 is usually too narrow, so it needn't be nearer the real one than the gap without.", "r²SCAN+U+rVV10 can choose the wrong magnetic order, or give one to a crystal that really has none."], "structure": {"cell": {"a": 8.039, "c": 18.783}, "sites": [["Pb", "3a", 0, 0, 0], ["Mn", "9e", 0.5, 0, 0], ["Br", "6c", 0, 0, 0.2535], ["Br", "18h", 0.1521, 0.8479, 0.5841]], "relaxed_in": "r²SCAN+U+rVV10 (U = 1.7 eV on Mn)", "starting_structure": "a calculated one from the Alexandria database"}, "values": {"mean_charges_e": {"Pb": 1.17, "Mn": 1.36, "Br": -0.65}, "mean_basin_volumes_Å3": {"Pb": 23.7, "Mn": 12.7, "Br": 35.7}}, "ground_state": {"method": "r²SCAN+U+rVV10", "program": "our DFT code", "energy_above_hull_meV_per_atom": 38, "magnetic_order": "antiferromagnetic"}, "notes_on_the_results": {"notes": ["The remaining notes are on the crystal's structure and ground state.", "The crystal's relaxation began in space group C2/m with 12 atoms in the primitive cell, and ended within 0.03 Å of the higher symmetry of space group R-3m."]}, "run_times": {"this_property": ["Our DFT code, r²SCAN+U+rVV10 single point with Bader charges (24 atoms, 64 k-points, spin-polarised): 55 s on 16 vCPUs (Intel Xeon)."]}}